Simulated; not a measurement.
{"formula": "CaRu2GaC", "space_group": "Cmcm", "property": "Mössbauer parameters", "of": {"nucleus": "99Ru"}, "method": {"name": "r²SCAN", "program": "dft", "known_error": "In our tests its isomer shifts missed 11 measured ones by 0.06 mm/s on average, of a range of 1.9."}, "notes": ["The parameters are for atoms at rest. Velocities are for the γ ray of 89.4 keV. The coupling is eQVzz, for the excited level's tabulated quadrupole moment Q of +231 mb (Stone, IAEA, INDC(NDS)-0833, 2021).", "The isomer shift is against Ru metal, from the density at the nucleus by a straight line that is fitted to the measured shifts of 11 sites. Four of those are complex ions, which we calculated in salts of our own choice. We haven't compared this nucleus's calculated couplings with measured ones."], "structure": {"cell": {"a": 4.01, "b": 10.834, "c": 7.277}, "sites": [["Ca", "4c", 0, 0.4534, 0.25], ["Ru", "8f", 0, 0.1651, 0.0562], ["Ga", "4c", 0, 0.7257, 0.25], ["C", "4a", 0, 0, 0]], "relaxed_in": "r²SCAN", "starting_structure": "a calculated one from the Alexandria database"}, "values": {"sites": {"Ru": {"isomer_shift_mm_per_s": -0.13, "quadrupole_coupling_mm_per_s": 0.33, "Vzz_1e21_V_per_m2": 4.23, "asymmetry": 0.6, "Vzz_axis": "at 15° to its shortest bond (to C)"}}}, "ground_state": {"method": "r²SCAN", "program": "dft", "energy_above_hull_meV_per_atom": 19, "magnetic_order": "none"}, "notes_on_the_results": {"notes": ["By Löwdin's projections, Ru's d orbitals hold 7.29 electrons, and dxy + dx²−y² − (dxz + dyz)/2 − dz² is +0.34, with z along the axis of Vzz. These counts move charge from anions to cations, so they compare only between sites with like neighbours, and to about 0.03 electron. A positive imbalance makes Vzz more positive, but uneven p orbitals, which aren't counted, often outweigh it."]}, "run_times": {"this_property": ["r²SCAN single point with electric field gradients, 2 runs (10 atoms): 11 s (1,344 k-points) and 25 s (2,700 k-points) on 16 vCPUs (AMD EPYC).", "r²SCAN single point (10 atoms, 540 k-points): 28 s on 4 vCPUs (AMD EPYC).", "Together these used 11 vCPU-minutes."]}}